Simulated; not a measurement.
{"formula": "MgHgCd2Se4", "space_group": "I-42m", "property": "Seebeck coefficient against doping and temperature", "of": {"carriers": "electrons"}, "method": {"name": "Boltzmann equation at a constant relaxation time, on HSE06's bands with spin–orbit coupling, as our own script fitted them to its levels and r²SCAN's", "program": "The DFT code and BoltzTraP2 26.3.1"}, "notes": ["BoltzTraP2 interpolated the bands from 114 k-points that symmetry leaves distinct, and misses further points near the edges by about 1 meV.", "Each mass is that of one parabolic band with as many electrons and the same conductivity or Seebeck coefficient.", "The values without an axis are for grains of all orientations side by side.", "While one sign of carrier conducts, the coefficient depends on how the relaxation time changes with energy, and not on its length. The second set of values has scattering in proportion to the density of states, which in doped crystals missed measurements by more, nearly always falling short, and sometimes had the wrong sign.", "The highest power factor is sought among the dopings of 10¹⁷ to 10²¹ per cm³ that give the coefficient the carriers' own sign, and leave the Fermi level within 0.5 eV of the gap.", "Doping only moves the Fermi level in the static crystal's bands, which is crude at 10²¹ per cm³. Phonon drag and polarons are left out, and whether the crystal can be so doped or so heated isn't calculated.", "The remaining notes are on the crystal's structure and ground state.", "Without spin–orbit coupling, a narrow gap in r²SCAN+rVV10 of a compound of Sb, Te, Hg or Tl can be too wide as well as too narrow.", "With spin–orbit coupling a gap in r²SCAN+rVV10 is usually too narrow, so it needn't be nearer the real one than the gap without."], "caution": "Some of these results are doubtful; see the notes after them.", "values": {"net_doping_per_cm3": [1e+18, 1e+19, 1e+20, 1e+21], "seebeck_coefficient_microvolt_per_K": {"300 K": [-236, -84, -23, null], "600 K": [-327, -149, -46, null], "900 K": [-383, -196, -68, null]}, "seebeck_coefficient_with_scattering_by_density_of_states_microvolt_per_K": {"300 K": [-185, -51, -5, null], "600 K": [-270, -100, -12, null], "900 K": [-322, -139, -21, null]}, "seebeck_coefficient_by_axis_microvolt_per_K": {"a": {"300 K": [-236, -84, -23, null], "600 K": [-327, -149, -46, null], "900 K": [-383, -197, -68, null]}, "c": {"300 K": [-236, -84, -22, null], "600 K": [-326, -148, -45, null], "900 K": [-382, -196, -67, null]}}, "conductivity_over_relaxation_time_1e18_per_ohm_m_s": {"300 K": [0.2, 1.9, 13, null], "600 K": [0.19, 1.8, 13, null], "900 K": [0.17, 1.7, 13, null]}, "conductivity_over_relaxation_time_by_axis_1e18_per_ohm_m_s": {"a": {"300 K": [0.2, 1.9, 13, null], "600 K": [0.19, 1.8, 13, null], "900 K": [0.18, 1.7, 13, null]}, "c": {"300 K": [0.2, 1.8, 13, null], "600 K": [0.19, 1.7, 12, null], "900 K": [0.17, 1.6, 12, null]}}, "undoped_seebeck_coefficient_microvolt_per_K": {"900 K": -606}, "undoped_seebeck_coefficient_with_scattering_by_density_of_states_microvolt_per_K": {"900 K": -828}, "undoped_seebeck_coefficient_by_axis_microvolt_per_K": {"a": {"900 K": -613}, "c": {"900 K": -591}}, "undoped_conductivity_over_relaxation_time_1e18_per_ohm_m_s": {"900 K": 0.0005}, "undoped_conductivity_over_relaxation_time_by_axis_1e18_per_ohm_m_s": {"a": {"900 K": 0.0005}, "c": {"900 K": 0.00049}}, "undoped_carriers_of_each_sign_per_cm3": {"900 K": 2400000000000000.0}, "fermi_level_above_the_conduction_band_bottom_eV": {"300 K": [0.0, 0.12, 0.46, null], "600 K": [-0.06, 0.1, 0.45, null], "900 K": [-0.15, 0.06, 0.44, null]}, "conductivity_mass_in_electron_masses": {"300 K": [0.14, 0.15, 0.22, null], "600 K": [0.15, 0.16, 0.22, null], "900 K": [0.16, 0.17, 0.22, null]}, "seebeck_mass_in_electron_masses": {"300 K": [0.13, 0.14, 0.16, null], "600 K": [0.14, 0.14, 0.16, null], "900 K": [0.14, 0.14, 0.17, null]}, "highest_power_factor_over_relaxation_time_1e10_W_per_m_K2_s": {"300 K": 1.4, "600 K": 3.9, "900 K": 7.0}, "doping_at_that_power_factor_per_cm3": {"300 K": 4e+18, "600 K": 1e+19, "900 K": 2e+19}, "seebeck_coefficient_at_that_power_factor_microvolt_per_K": {"300 K": -128, "600 K": -136, "900 K": -136}, "gap_of_these_bands_eV": 1.5}, "structure": {"cell": {"a": 6.058, "c": 12.167}, "sites": [["Mg", "2a", 0, 0, 0], ["Hg", "2b", 0, 0, 0.5], ["Cd", "4d", 0, 0.5, 0.25], ["Se", "8i", 0.2424, 0.2424, 0.1233]], "relaxed_in": "r²SCAN+rVV10", "starting_structure": "a calculated one from the Alexandria database"}, "ground_state": {"method": "r²SCAN+rVV10", "program": "dft", "energy_above_hull_meV_per_atom": 18, "magnetic_order": "none"}, "notes_on_the_results": {"notes": ["The bands are r²SCAN's, corrected by a fit to HSE06's own levels at 35 k-points. Near the edges the fit misses a point that is left out of it by about 2 meV, on average.", "The bands have a gap of 1.50 eV, against a gap of 1.06 eV in r²SCAN with spin–orbit coupling.", "Within 0.3 eV of their bottom, the conduction bands have minima at Γ (one valley).", "The undoped values hang on the gap, and the coefficient above all on the assumption that electrons and holes have the same relaxation time. At 900 K they hold only for a perfect crystal, since a real one's defects can outnumber so few carriers. At 900 K the coefficient can be tens of μV/K off, since the sums count no state over 18 kT from the Fermi level. At 300 and 600 K the gap is too wide for the sums to give them.", "A null Seebeck coefficient at one doping is where the Fermi level would lie over 0.5 eV beyond the gap, which wasn't calculated."], "on_the_method": {"known_error": "In our only tests with gaps over 1 eV in r²SCAN, on three oxides and TiCoSb, whose gaps reach 2.2 eV, it fell short of all 14 measured coefficients, typically by a third."}}, "run_times": {"this_property": ["r²SCAN single point, 2 runs (8 atoms): 9 s (75 k-points) and 14 s (200 k-points) on 4 vCPUs (AMD EPYC).", "r²SCAN single point with band energies, 2 runs (8 atoms, 75 k-points): 12 s (bands at 3 k-points) and 16 s (bands at 49 k-points) on 4 vCPUs (AMD EPYC).", "r²SCAN+SOC single point with band energies, 5 runs (8 atoms, 75 k-points): from 9 s (bands at 12 k-points) to 34 s (bands at 64 k-points) on 16 vCPUs (AMD EPYC), summing to 93 s.", "r²SCAN+SOC single point with band energies (8 atoms, 75 k-points, bands at 5 k-points): 37 s on 4 vCPUs (AMD EPYC).", "Gaussian-process model of a hybrid's correction to the bands, 3 runs: 2 s each on 4 vCPUs (AMD EPYC), summing to 6 s.", "HSE06+SOC single point with band energies, 2 runs (8 atoms, 16 k-points, light settings): 3.0 min (bands at 12 k-points) and 4.2 min (bands at 18 k-points) on 16 vCPUs (AMD EPYC).", "BoltzTraP2, band interpolation and Boltzmann transport (8 atoms, 12 bands, 114 irreducible k-points): 8 s on 4 vCPUs (AMD EPYC).", "BoltzTraP2, band interpolation and search for valleys (8 atoms, 12 bands, 114 irreducible k-points): 8 s on 4 vCPUs (AMD EPYC).", "Together these used 2.5 vCPU-hours."]}}